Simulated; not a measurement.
{"property": "XPS core-level shifts at a defect", "host": "zinc-blende ZnS", "formula": "ZnS", "space_group": "F-43m", "defect": "a vacancy of S next to a vacancy of Zn", "symbol": "v_S–v_Zn(0)", "charge": 0, "series": ["Core-level shifts of the host's atoms around native defects in zinc-blende ZnS"], "method": "Every value is calculated by DFT, and not measured, in the plane-wave PAW program VASP 6.6.1. The cell has 216 sites, on a lattice from r²SCAN in our DFT code, with one mean-value k-point, a cutoff of 320 eV, a finer grid for the density than usual and the PAW files S_GW and Zn. The start is the lowest state of this charge in an earlier search of many sites, shapes and spins, in r²SCAN and HSE06. Its relaxation is in the meta-GGA r²SCAN, as a closed shell. That state's bonds, charges and core levels are used to choose at most three atoms, within 5.5 Å of the defect. On that structure, r²SCAN, the screened hybrid HSE06 and the GGA PBEsol give each one's binding energy as the difference of two total energies (ΔSCF), without and with a whole core hole. Its electron leaves the cell, the valence electrons relax, and the atoms and the other core electrons are held. The hole has no spin, and there is no spin–orbit coupling. Such an energy holds a constant of the PAW file, so only its shift is given, from a reference in the same supercell. Our own code aligns each cell with the perfect one by its far atoms' core levels, and takes out the potential of a charged defect's images, as Kumagai and Oba's point charges (Phys. Rev. B 89, 195205) in the crystal's calculated static permittivity. Bader charges are from critic2, with the smooth valence density summed in the whole density's basins, so they can differ from all-electron ones. The warm-ups start from neutral atoms' density, which in a charged cell draws a harmless warning from VASP's mixer (BRMIX).", "definitions": "A positive shift is to a higher binding energy. It's that between two peaks of one sample, with one Fermi level, in the limit of few defects. A defect that moves the Fermi level also moves all the peaks together, which isn't counted. A charged defect's own potential is counted, with no screening by free carriers or by a nearby defect of the other sign. The initial-state part is from the Kohn–Sham core level in the ground state, and the screening part is the rest, which is negative where the electrons screen the hole better than at the reference. The final state is the one that an SCF with a closed shell reached, and there are no satellites, widths or intensities. Few atoms lie beside a dilute defect, so a shift doesn't show that its peak could be seen. A small v is a vacancy.", "lab_check": "This method missed its lab check, whose mark was a mean miss of 25%. On 36 shifts of a host's atom with one or two known bonds changed, r²SCAN's mean miss was 0.63 eV, or 56% of the measured shifts' mean size (59% in HSE06 and 52% in PBEsol). Of the 34 that were measured at 0.3 eV or more, it gave 33 the right sign and 1 almost no shift, but it gave the smaller shift of Si–H in silicon the wrong sign. All are lines of O, C, Si, Ge or As, so no metal's line was checked, and none was measured at a lone defect in a bulk crystal. They are of the same bond at a surface, at an interface or in a film, where its strain, screening and charge differ. Our shift was too large in 13 of the 14 where our defect was charged (mostly O–H), and too small in 15 of the 22 where it was neutral. On 6 shifts between two forms of a guest, mostly in heavily doped or implanted samples, r²SCAN's mean miss was 2.55 eV (89%), with every sign right. Most of that miss is from two shifts in SiO₂ between forms of opposite charge, which it made about 2.5 times too large.", "known_error": "In our tests in r²SCAN, a cell about twice as large moved 35 shifts at 16 charged defects by a mean 0.02 eV (1.5% of their mean size) and at most 0.08, and 12 shifts at 6 neutral ones by a mean 0.04 eV (6%) and at most 0.15, at a deep defect in silicon. A cutoff of 600 eV with harder PAW files for the light elements moved 20 shifts by a mean 0.01 eV (0.7%). Like atoms' core levels in the perfect cells differ by up to 0.04 eV, and mostly by under 0.01, so a shift of under 0.1 eV means little. Searching 61 defects again, with three times the random moves, found a lower state at 7 of their 183 stable charges (4%).", "notes": ["In our tests on a few gas molecules, the frozen core of this PAW file for S made S 2p shifts about 6% larger than all-electron ΔSCF's in PySCF."], "lines": [{"line": "S 2p", "atom": "S3", "which": "the S whose bonds the defect changes most, or one of several such, which is on or near a site of its own, 2.2 Å from the nearest part of the defect", "neighbours_in_r²SCAN": "3 Zn at 2.25 to 2.27 Å", "Bader_charge_in_r²SCAN_e": -0.89, "against": "the line of S in the perfect crystal", "shift_eV": {"r²SCAN": -0.92, "HSE06": -0.95, "PBEsol": -0.85}, "agreement_between_methods": "The three methods agree on the sign. They span 0.10 eV, or 11% of their mean size.", "parts_in_r²SCAN_eV": {"initial_state": -0.97, "screening": 0.05}, "alignment_and_images_included_in_r²SCAN_eV": -0.08, "reference_sites_in_r²SCAN": [{"neighbours": "4 Zn at 2.33 Å", "Bader_charge_e": -0.94}]}, {"line": "Zn 2p", "atom": "Zn5", "which": "the Zn whose bonds the defect changes most, or one of several such, which is on or near a site of its own, 2.9 Å from the nearest part of the defect", "neighbours_in_r²SCAN": "3 S at 2.24 to 2.27 Å", "Bader_charge_in_r²SCAN_e": 0.91, "against": "the line of Zn in the perfect crystal", "shift_eV": {"r²SCAN": 0.76, "HSE06": 0.8, "PBEsol": 0.7}, "agreement_between_methods": "The three methods agree on the sign. They span 0.10 eV, or 13% of their mean size.", "parts_in_r²SCAN_eV": {"initial_state": 0.72, "screening": 0.04}, "alignment_and_images_included_in_r²SCAN_eV": -0.08, "reference_sites_in_r²SCAN": [{"neighbours": "4 S at 2.33 Å", "Bader_charge_e": 0.94}]}, {"line": "Zn 2p", "atom": "Zn9", "which": "of the Zn at and around the defect, the one with the largest negative initial-state shift, which is on or near a site of its own, 3.7 Å from the nearest part of the defect", "neighbours_in_r²SCAN": "4 S at 2.27 to 2.38 Å", "Bader_charge_in_r²SCAN_e": 0.93, "against": "the line of Zn in the perfect crystal", "shift_eV": {"r²SCAN": -0.39, "HSE06": -0.4, "PBEsol": -0.35}, "agreement_between_methods": "The three methods agree on the sign. They span 0.05 eV, or 13% of their mean size.", "parts_in_r²SCAN_eV": {"initial_state": -0.4, "screening": 0.01}, "alignment_and_images_included_in_r²SCAN_eV": -0.08, "reference_sites_in_r²SCAN": [{"neighbours": "4 S at 2.33 Å", "Bader_charge_e": 0.94}]}], "structure_in_r²SCAN": {"shape": "A 4-fold site of S is empty. A 4-fold site of Zn is empty. The two empty sites are 2.33 Å apart.", "largest_force_eV_per_Å": 0.02, "triplet_above_the_closed_shell_at_this_structure_and_k_point_eV": 2.9, "nearest_and_most_shifted_atoms": {"columns": "atom, x, y and z (Å from the defect's middle), Bader charge (e), and initial-state shift (eV; S 2p and Zn 2p) from its own site in the perfect crystal, or for one of the defect's own atoms from its reference", "rows": ["S1 1.934 1.933 0.618 -0.89 -0.97", "S2 -0.618 1.933 -1.934 -0.89 -0.97", "S3 1.934 -0.618 -1.934 -0.89 -0.97", "Zn4 -2.322 -2.323 -1.030 +0.91 +0.72", "Zn5 -2.324 1.030 2.323 +0.91 +0.72", "Zn6 1.030 -2.324 2.324 +0.91 +0.72", "Zn7 3.281 3.281 -0.622 +0.93 -0.40", "Zn8 0.622 3.281 -3.281 +0.93 -0.40", "Zn9 3.282 0.622 -3.282 +0.93 -0.40", "Zn10 -1.925 3.353 -0.768 +0.93 -0.27", "Zn11 0.768 3.354 1.925 +0.93 -0.27", "Zn12 3.354 0.768 1.925 +0.93 -0.27", "Zn13 0.769 -1.925 -3.354 +0.93 -0.27", "Zn14 3.355 -1.925 -0.769 +0.93 -0.27", "Zn15 -1.925 0.768 -3.355 +0.93 -0.27", "S16 -3.368 -3.369 0.686 -0.94 +0.37"]}, "primitive_cell_Å": ["2.6951 -2.6951 0.0000", "-2.6951 0.0000 -2.6951", "2.6951 2.6951 0.0000"], "supercell_matrix": [[-3, 0, 3], [-3, 0, -3], [-3, -6, -3]], "nearest_image_Å": 16.2}, "run_times": ["r²SCAN relaxation in VASP, with core levels and a triplet's single point (214 atoms): 2,067 s on 16 vCPUs (Intel Xeon).", "r²SCAN relaxation of the perfect cell in VASP, with core levels (216 atoms): 794 s on 16 vCPUs (Intel Xeon).", "r²SCAN single point in VASP, and its Bader charges in critic2, 2 runs (214 to 216 atoms): 1,113 to 1,267 s each on 16 vCPUs (Intel Xeon).", "r²SCAN single points without a core hole and with each, in VASP, from a semilocal warm-up, 3 runs (214 to 216 atoms): 1,336 to 3,131 s each on 16 vCPUs (AMD EPYC, Intel Xeon).", "HSE06 single point without a core hole, in VASP, from a semilocal warm-up, 2 runs (214 to 216 atoms): 3,442 to 4,775 s each on 16 vCPUs (AMD EPYC, Intel Xeon).", "HSE06 single point with a core hole, in VASP, from a semilocal warm-up, 5 runs (214 to 216 atoms): 3,321 to 6,003 s each on 16 vCPUs (AMD EPYC, Intel Xeon).", "PBEsol single points without a core hole and with each, in VASP, from a semilocal warm-up, 3 runs (214 to 216 atoms): 1,178 to 1,914 s each on 16 vCPUs (AMD EPYC, Intel Xeon).", "PBEsol single point without a core hole, in VASP, from a semilocal warm-up (216 atoms): 475 s on 16 vCPUs (AMD EPYC)."]}